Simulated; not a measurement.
{"formula": "Pt3Cu2Ag", "space_group": "P-3m1", "property": "plasma frequency and Fermi velocity", "method": {"name": "r²SCAN", "program": "The DFT code and BoltzTraP2 26.3.1", "known_error": "In our tests on 28 metals, its plasma frequencies missed the measured ones by 13% in the median and were mostly too high, most of all in the magnets Fe and FeSn, at 1.7 and 2.6 times the measured."}, "notes": ["BoltzTraP2 interpolated the bands from 231 irreducible k-points. The sums over the Fermi surface are at 300 K, without spin–orbit coupling. The plasma frequency is Drude's, unscreened. All electrons are taken to have one mean free path λ, which isn't calculated. Correlations that make electrons heavier are left out."], "structure": {"cell": {"a": 2.749, "c": 13.223}, "sites": [["Pt", "1a", 0, 0, 0], ["Pt", "2d", "1/3", "2/3", 0.3174], ["Cu", "2d", "1/3", "2/3", 0.8408], ["Ag", "1b", 0, 0, 0.5]], "relaxed_in": "r²SCAN", "starting_structure": "a calculated one from the Open Quantum Materials Database"}, "values": {"plasma_frequency_eV": 6.98, "rms_fermi_velocity_1e5_m_per_s": 8.38, "resistivity_times_mean_free_path_1e-16_ohm_m2": 8.62, "lowest_plasma_frequency_eV": 4.83, "highest_plasma_frequency_eV": 7.84, "resistivity_times_mean_free_path_along_best_axis_1e-16_ohm_m2": 6.9, "resistivity_times_mean_free_path_along_worst_axis_1e-16_ohm_m2": 17.3}, "ground_state": {"method": "r²SCAN", "program": "dft", "energy_above_hull_meV_per_atom": 4, "magnetic_order": "none"}, "notes_on_the_results": {"notes": ["The plasma frequency is 7.84 eV in the ab plane and 4.83 along c, with a root mean square of 6.98. On their own k-mesh, these sums have 0.38 states per eV and atom at the Fermi level.", "The resistivity times λ is 6.90 × 10⁻¹⁶ Ω m² in the ab plane and 17.3 along c, with a harmonic mean of 8.62."]}, "run_times": {"this_property": ["r²SCAN single point with band energies, 3 runs (6 atoms, 576 k-points): from 16 s (bands at 101 k-points) to 26 s (bands at 320 k-points) on 4 vCPUs (AMD EPYC), summing to 62 s.", "BoltzTraP2, band interpolation and Boltzmann transport, 2 runs (6 atoms, 10 bands): 21 s (101 irreducible k-points) and 22 s (231 irreducible k-points) on 4 vCPUs (AMD EPYC).", "Together these used 7.0 vCPU-minutes."]}}